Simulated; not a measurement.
{"formula": "Cs2LaPu3O12", "space_group": "C2/m", "property": "band gap", "method": {"name": "HSE06, without phonons or spin–orbit coupling", "program": "dft", "known_error": "We have no test on such magnets, and in our tests on four magnetic dioxides of actinides HSE06 missed the measured gap by 0.3 eV on average."}, "notes": ["The least direct gap is taken within one spin.", "Spin–orbit coupling, which is left out, splits a partly filled f shell, and may change this gap markedly.", "Coordinates of k are in the reciprocal axes of the conventional cell.", "The remaining notes are on the crystal's structure and ground state.", "A partly filled 5f shell has several states in r²SCAN, and a calculation can end in one that is up to 0.1 eV per atom above the lowest, with another gap and another ranking of the magnetic orders. An order of the 5f electrons can distort a crystal far more here than it really does: in our tests it strained a cubic one by 3.5%.", "r²SCAN puts the filled 5f levels of plutonium too high and the empty ones too low, so the real gap may be much wider than r²SCAN's, as it was by 1.5 to 2 eV in our tests of three dioxides.", "r²SCAN can choose the wrong magnetic order, or give one to a crystal that really has none."], "caution": "The crystal's structure or ground state is in some doubt; see the notes after the results.", "structure": {"cell": {"a": 12.5, "b": 7.859, "c": 8.002, "beta": 123.46}, "sites": [["Cs", "4i", 0.375, 0, 0.6165], ["La", "2a", 0, 0, 0], ["Pu", "2c", 0, 0, 0.5], ["Pu", "4e", 0.25, 0.25, 0], ["O", "4i", 0.0761, 0, 0.3418], ["O", "4i", 0.2226, 0, 0.0862], ["O", "8j", 0.1032, 0.2952, 0.9895], ["O", "8j", 0.1266, 0.182, 0.6775]], "relaxed_in": "r²SCAN", "starting_structure": "a calculated one from the Alexandria database"}, "values": {"band_gap_eV": 2.48, "gap_type": "indirect, but nearly direct", "valence_top_at": "zone-boundary point k = (0, 0, 0.5)", "conduction_bottom_at": "Γ", "least_direct_gap_eV": 2.51, "least_direct_gap_at": "Γ", "band_gap_with_spin_orbit_eV": null}, "ground_state": {"method": "r²SCAN", "program": "dft", "energy_above_hull_meV_per_atom": 24, "band_gap_eV": 0.9, "band_gap_with_spin_orbit_eV": 0.8, "magnetic_order": "ferromagnetic", "kind_of_order_is_decided_in_this_method": false}, "notes_on_the_results": {"notes": ["Both edges belong to the majority spin.", "HSE06 with spin–orbit coupling isn't set up here for magnets. The change that the coupling makes in r²SCAN would leave a gap of 2.38 eV, but what it does to this partly filled shell there needn't hold in HSE06.", "The remaining notes are on the crystal's structure and ground state.", "The crystal's relaxation began in space group R-3m with 18 atoms in the primitive cell, and didn't keep that symmetry.", "The ground state's moments on plutonium are the spins alone, without the orbital moments that spin–orbit coupling brings. The real moments on plutonium, and their order, may be quite different, or they may vanish.", "The magnetic order is undecided, since an order that lay near or below parallel spins in rougher runs has no final run on this structure."]}, "run_times": {"this_property": ["HSE06 single point with band energies, 2 runs (18 atoms, 3×3×3 k-mesh, bands at 5 k-points, spin-polarised): 9.3 to 17 min each on 16 vCPUs (Intel Xeon).", "PBEsol+U single point, 2 runs (18 atoms, 2×2×2 k-mesh, spin-polarised): 33 to 42 s each on 4 vCPUs (Intel Xeon).", "PBEsol+U search for the lowest filling of the orbitals (18 atoms, 2×2×2 k-mesh, spin-polarised, light settings): 5.2 min on 4 vCPUs (Intel Xeon).", "Together these used 7.5 vCPU-hours."]}}